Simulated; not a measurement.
{"formula": "Pd4Cu3Al2", "space_group": "P-3m1", "property": "plasma frequency and Fermi velocity", "method": {"name": "r²SCAN", "program": "The DFT code and BoltzTraP2 26.3.1", "known_error": "In our tests on 28 metals, its plasma frequencies missed the measured ones by 13% in the median and were mostly too high, most of all in the magnets Fe and FeSn, at 1.7 and 2.6 times the measured."}, "notes": ["BoltzTraP2 interpolated the bands from 202 irreducible k-points. The sums over the Fermi surface are at 300 K, without spin–orbit coupling. The plasma frequency is Drude's, unscreened. All electrons are taken to have one mean free path λ, which isn't calculated. Correlations that make electrons heavier are left out."], "structure": {"cell": {"a": 4.195, "c": 7.898}, "sites": [["Pd", "2c", 0, 0, 0.3243], ["Pd", "2d", "1/3", "2/3", 0.1112], ["Cu", "1a", 0, 0, 0], ["Cu", "2d", "1/3", "2/3", 0.4598], ["Al", "2d", "1/3", "2/3", 0.7779]], "relaxed_in": "r²SCAN", "starting_structure": "a calculated one from the Alexandria database"}, "values": {"plasma_frequency_eV": 5.98, "rms_fermi_velocity_1e5_m_per_s": 9.92, "resistivity_times_mean_free_path_1e-16_ohm_m2": 13.9, "lowest_plasma_frequency_eV": 3.94, "highest_plasma_frequency_eV": 6.77, "resistivity_times_mean_free_path_along_best_axis_1e-16_ohm_m2": 10.9, "resistivity_times_mean_free_path_along_worst_axis_1e-16_ohm_m2": 30.2}, "ground_state": {"method": "r²SCAN", "program": "dft", "energy_above_hull_meV_per_atom": 30, "magnetic_order": "none"}, "notes_on_the_results": {"notes": ["The plasma frequency is 6.77 eV in the ab plane and 3.94 along c, with a root mean square of 5.98. On their own k-mesh, these sums have 0.19 states per eV and atom at the Fermi level.", "The resistivity times λ is 10.9 × 10⁻¹⁶ Ω m² in the ab plane and 30.2 along c, with a harmonic mean of 13.9."]}, "run_times": {"this_property": ["r²SCAN single point with band energies (9 atoms, 450 k-points, bands at 84 k-points): 16 s on 4 vCPUs (AMD EPYC).", "r²SCAN single point with band energies, 2 runs (9 atoms, 450 k-points): 9 s (bands at 202 k-points) and 14 s (bands at 320 k-points) on 16 vCPUs (AMD EPYC).", "BoltzTraP2, band interpolation and Boltzmann transport, 2 runs (9 atoms): 11 s (5 bands, 84 irreducible k-points) and 13 s (7 bands, 202 irreducible k-points) on 4 vCPUs (AMD EPYC).", "Together these used 8.8 vCPU-minutes."]}}